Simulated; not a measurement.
{"property": "binding energies and charge levels of a defect pair", "host": "α-quartz SiO₂", "formula": "SiO2", "space_group": "P3_221", "defect": "Ga on a site of Si next to an interstitial Cu", "symbol": "Ga_Si–Cu_i", "method": "The defects' values and the gaps are calculated by DFT, and not measured. The main ones are the hybrid HSE06's, with PBE0's and r²SCAN's beside them where those were obtained. The program is the DFT code, a plane-wave PAW code, at 420 eV, with one mean-value k-point in each supercell. In every functional the cell is held at r²SCAN's lattice, and the host's sites and the distances between them are r²SCAN's. At each charge r²SCAN relaxed many starts in the small cell (sites, bonds made or broken, spins and random moves), and the best of those in the main cell. HSE06 then relaxed the best few at the charges that might be stable, with further starts where a carrier might settle on one atom. PBE0, whose gap is wider, relaxed HSE06's lowest states again. Charged cells have Kumagai and Oba's correction (Phys. Rev. B 89, 195205), by our own code, with the static permittivity. Band edges are the perfect crystal's in the same functional, a hybrid's from a coarse mesh plus r²SCAN's change to a fine one, and they aren't shifted to the measured gap. As a check of the size, r²SCAN's lowest structures were relaxed again in the large cell. There is no spin–orbit coupling, dispersion term or vibrational energy. Each run's spin is collinear and fixed. Open shells with no net spin were tried only on dangling bonds in a covalent crystal, or where some moments had turned over by themselves. Holes on separate anions were mostly tried only with parallel spins, so their net spin is undecided.", "known_error": "Against 60 measured levels of pairs, most of them in Si and none a deep one in an oxide, this method's HSE06 missed by 0.09 eV on average and by at most 0.42, so close levels or spins may be in the wrong order, and 14 of the 60 came out metastable or at or beyond a band's edge. Against 18 measured binding energies HSE06 missed by 0.21 eV on average and by at most 0.74, nearly always binding too strongly. Other functionals' values weren't checked against measurements. Levels in wide-gap oxides and nitrides are probably less sure, since they move with the share of exact exchange. The large cell moved about 95% of r²SCAN's levels and bindings by 0.09 eV or less, though it tends to move a layered host's further. Searching 61 defects again, with three times the random moves, found a lower state in HSE06 for 5 of them, by 0.2 to 0.5 eV, and at 7 of 183 stable charges.", "definitions": "The two parts are nearest neighbours of their kinds of site, and an interstitial lies beside its partner or on an atom beside it. A binding energy is the separate parts' energy less the pair's, so it's positive where they attract. At a fixed charge the parts share it in the cheapest way that their counted states allow, which may leave a hole (h⁺) or an electron (e⁻) to the crystal. At a given Fermi level each has its own stable charge, and electrons come and go at that level. A neutral defect is the lowest of its neutral state and its charged ones with their carriers given to the crystal, at the band's edge or self-trapped. Each charge has the lowest sites, shape and spin that were found for it, so a level may join states on unlike sites. Levels are thermodynamic. Stable charges, structures and unlabelled values are HSE06's. A level at or just beyond an edge is of a localised state, and may lie inside the real gap, above all where HSE06's is too narrow. Another functional's values are for the same charges, from its own valence band, and may lie outside its own gap. They're left out where no such state was obtained in it, or its lowest isn't counted. A state isn't counted if a carrier has over 30% of its weight spread on the far half of the atoms, so shallow, hydrogen-like levels are missing, and such a donor or acceptor shows as charged across the gap. Nor is one in which the host breaks down at an extreme charge, by joining its anions with more holes than the parts bring or by further atoms leaving their sites, though most that have a milder charge's shape do count, as do most pairs with v_O at +2. Such states weren't searched in full. A state's energy is its cell's less the perfect cell's, with its electrons exchanged at the valence band's top and no reservoir for its atoms. Its nearest atoms are in Å from its middle. An atom's moment is the spin in its share of the cell, which can be a neighbour's dangling bond's. A small v is a vacancy.", "notes_with_values_in_HSE06_unless_they_name_another_method": ["Some of these results are doubtful; see the notes after them."], "band_gap_eV": {"HSE06": 7.78, "PBE0": 8.55, "r2SCAN": 6.6}, "binding_energies": {"at_fixed_charge": [{"reaction": "Ga_Si(0) + Cu_i(+1) → Ga_Si–Cu_i(+1)", "binding_eV": {"HSE06": 2.82, "PBE0": 2.82, "r2SCAN": 2.53, "r2SCAN_in_the_large_cell": 2.5}}, {"reaction": "Ga_Si(-1) + Cu_i(+1) → Ga_Si–Cu_i(0)", "binding_eV": {"HSE06": 1.48, "PBE0": 1.48, "r2SCAN": 1.43, "r2SCAN_in_the_large_cell": 1.43}}, {"reaction": "Ga_Si(-1) + Cu_i(-1) → Ga_Si–Cu_i(-2)", "binding_eV": {"HSE06": -0.23, "PBE0": -0.23, "r2SCAN": -0.14, "r2SCAN_in_the_large_cell": -0.07}}], "by_fermi_level_in_HSE06": [{"fermi_level": "the valence band's top", "reaction": "Ga_Si(+1) + Cu_i(+2) + 2 e⁻ → Ga_Si–Cu_i(+1)", "binding_eV": {"HSE06": 1.3}}, {"fermi_level": "mid-gap", "reaction": "Ga_Si(-1) + Cu_i(+1) → Ga_Si–Cu_i(0)", "binding_eV": {"HSE06": 1.48}}, {"fermi_level": "the conduction band's bottom", "reaction": "Ga_Si(-1) + Cu_i(-1) → Ga_Si–Cu_i(-2)", "binding_eV": {"HSE06": -0.23}}], "between_neutral_defects_in_HSE06": {"binding_eV": {"HSE06": 6.56}, "with_their_carriers_in_the_crystal": []}}, "stable_charges_in_HSE06": [1, 0, -2], "charge_transition_levels": [{"transition": "(+1/0)", "above_valence_band_eV": {"HSE06": 2.72, "PBE0": 3.12, "r2SCAN": 1.89, "r2SCAN_in_the_large_cell": 1.88}, "below_conduction_band_in_HSE06_eV": 5.06}, {"transition": "(0/-2)", "above_valence_band_eV": {"HSE06": 6.71, "PBE0": 7.1, "r2SCAN": 5.74, "r2SCAN_in_the_large_cell": 5.72}, "below_conduction_band_in_HSE06_eV": 1.08}], "levels_of_metastable_charges_between": [{"transition": "(0/-1)", "above_valence_band_eV": {"HSE06": 7.51, "r2SCAN": 6.45}, "below_conduction_band_in_HSE06_eV": 0.27}, {"transition": "(-1/-2)", "above_valence_band_eV": {"HSE06": 5.9, "r2SCAN": 5.02}, "below_conduction_band_in_HSE06_eV": 1.88}], "parts_alone": {"Ga_Si": {"stable_charges_in_HSE06": [1, 0, -1], "charge_transition_levels": [{"transition": "(+1/0)", "above_valence_band_eV": {"HSE06": 0.15, "PBE0": 0.53, "r2SCAN": -0.18, "r2SCAN_in_the_large_cell": -0.16}, "below_conduction_band_in_HSE06_eV": 7.63}, {"transition": "(0/-1)", "above_valence_band_eV": {"HSE06": 1.38, "PBE0": 1.77, "r2SCAN": 0.79, "r2SCAN_in_the_large_cell": 0.81}, "below_conduction_band_in_HSE06_eV": 6.4}]}, "Cu_i": {"stable_charges_in_HSE06": [2, 1, -1], "charge_transition_levels": [{"transition": "(+2/+1)", "above_valence_band_eV": {"HSE06": 1.38, "PBE0": 1.76, "r2SCAN": 0.52, "r2SCAN_in_the_large_cell": 0.55}, "below_conduction_band_in_HSE06_eV": 6.41}, {"transition": "(+1/-1)", "above_valence_band_eV": {"HSE06": 5.85, "PBE0": 6.25, "r2SCAN": 4.95, "r2SCAN_in_the_large_cell": 4.97}, "below_conduction_band_in_HSE06_eV": 1.93}], "levels_of_metastable_charges_between": [{"transition": "(+1/0)", "above_valence_band_eV": {"HSE06": 6.47, "r2SCAN": 5.47}, "below_conduction_band_in_HSE06_eV": 1.32}, {"transition": "(0/-1)", "above_valence_band_eV": {"HSE06": 5.24, "r2SCAN": 4.44}, "below_conduction_band_in_HSE06_eV": 2.54}]}}, "states": [{"method": "HSE06", "charge": 2, "stable_for_fermi_levels_eV": null, "net_spin_μB": 2, "structure": "One Ga lies on a 4-fold site of Si, with 4 O at 1.72 to 1.91 Å. One Cu lies between the sites, with 4 O at 1.86 to 2.31 Å. Those two atoms are 2.80 Å apart. Its largest moments, in μB, are 0.81 on O and 0.77 on Cu.", "energy_eV": {"HSE06": -9768.936}, "of_which_Kumagai_Oba_correction_eV": 1.748}, {"method": "HSE06", "charge": 1, "stable_for_fermi_levels_eV": [0.0, 2.72], "net_spin_μB": 1, "structure": "One Ga lies 0.35 Å from a 4-fold site of Si, with 4 O at 1.74 to 1.91 Å. One Cu lies between the sites, with 4 O at 1.85 to 2.37 Å. Those two atoms are 2.80 Å apart. Its largest moments, in μB, are 0.76 on Cu.", "energy_eV": {"HSE06": -9769.438}, "of_which_Kumagai_Oba_correction_eV": 0.54, "nearest_atoms": ["Ga 0.55 1.23 -0.38", "Cu -0.55 -1.23 0.38", "O -0.11 2.66 -1.13", "O 2.17 1.36 0.27", "O -0.63 0.53 0.94", "O 0.32 -0.46 -1.22", "O -0.67 -3.15 0.23"], "next_state_found": {"method": "HSE06", "higher_by_eV": {"HSE06": 0.26}, "net_spin_μB": 1, "structure": "One Cu lies between the sites, with 4 O at 1.85 to 2.40 Å. One Ga lies 0.37 Å from a 4-fold site of Si, with 4 O at 1.74 to 1.90 Å. Those two atoms are 2.72 Å apart. Its largest moments, in μB, are 0.77 on Cu."}}, {"method": "HSE06", "charge": 0, "stable_for_fermi_levels_eV": [2.72, 6.71], "net_spin_μB": 0, "structure": "One Ga lies 0.34 Å from a 4-fold site of Si, with 4 O at 1.76 to 1.86 Å. One Cu lies between the sites, with 4 O at 2.00 to 2.36 Å. Those two atoms are 2.75 Å apart.", "energy_eV": {"HSE06": -9766.714}, "of_which_Kumagai_Oba_correction_eV": 0, "nearest_atoms": ["Ga 0.56 1.25 -0.12", "Cu -0.56 -1.25 0.12", "O -0.11 2.74 -0.79", "O 2.19 1.42 0.55", "O 0.48 -0.18 -1.30", "O -0.59 0.50 1.13", "O -0.70 -3.19 0.56"], "next_state_found": {"method": "HSE06", "higher_by_eV": {"HSE06": 0.06}, "net_spin_μB": 0, "structure": "One Cu lies between the sites, with 4 O at 1.97 to 2.42 Å. One Ga lies 0.32 Å from a 4-fold site of Si, with 4 O at 1.76 to 1.87 Å. Those two atoms are 2.71 Å apart."}}, {"method": "HSE06", "charge": -1, "stable_for_fermi_levels_eV": null, "net_spin_μB": 1, "structure": "One Ga lies on a 4-fold site of Si, with 4 O at 1.77 to 1.86 Å. One Cu lies between the sites, with 2 O at 1.97 to 2.29 Å and 1 Si at 2.34 Å. Those two atoms are 2.82 Å apart. Its largest moments, in μB, are 0.34 on Cu and 0.21 on Si.", "energy_eV": {"HSE06": -9759.204}, "of_which_Kumagai_Oba_correction_eV": 0.162}, {"method": "HSE06", "charge": -2, "stable_for_fermi_levels_eV": [6.71, 7.78], "net_spin_μB": 0, "structure": "One Si lies between the sites, with 4 O at 1.56 to 1.66 Å. One O lies between the sites, with 2 Si at 1.56 to 1.77 Å. One Cu lies between the sites, with 2 O at 2.11 to 2.64 Å and 1 Ga at 2.27 Å. One Ga lies 0.38 Å from a 4-fold site of Si, with 3 O at 1.88 to 1.90 Å and 1 Cu at 2.27 Å. A 4-fold site of Si is empty, 1.29 Å from the Si, 2.84 Å from the O and 1.59 Å from the Cu. A 2-fold site of O is empty, 2.88 Å from the Si, 4.44 Å from the O and 1.14 Å from the Cu. The two empty sites are 1.61 Å apart.", "energy_eV": {"HSE06": -9753.299}, "of_which_Kumagai_Oba_correction_eV": 0.947, "nearest_atoms": ["Si 1.06 -0.92 -0.56", "O 2.09 -1.85 -1.27", "Cu -1.44 0.22 -0.09", "Ga -0.97 1.83 1.43", "O 1.17 0.60 -1.04", "O 1.14 -1.00 1.05", "O -0.46 -1.42 -1.00", "Si 3.69 -2.40 -1.80", "O 0.72 2.26 2.12", "O -1.55 3.60 1.09", "O -1.78 1.47 3.11"], "next_state_found": {"method": "HSE06", "higher_by_eV": {"HSE06": 0.05}, "net_spin_μB": 0, "structure": "One Si lies between the sites, with 4 O at 1.58 to 1.66 Å. One O lies between the sites, with 2 Si at 1.58 to 1.78 Å. One Ga lies 0.33 Å from a 4-fold site of Si, with 3 O at 1.88 to 1.89 Å and 1 Cu at 2.27 Å. One Cu lies between the sites, with 3 O at 2.11 to 2.73 Å and 1 Ga at 2.27 Å. A 4-fold site of Si is empty, 1.21 Å from the Si, 2.78 Å from the O and 2.82 Å from the Ga. A 2-fold site of O is empty, 2.80 Å from the Si, 4.36 Å from the O and 1.32 Å from the Ga. The two empty sites are 1.61 Å apart."}}], "search": {"charges_tried": [-4, -3, -2, -1, 0, 1, 2, 3], "r2SCAN_relaxations_in_the_small_cell": 442, "r2SCAN_relaxations_in_the_main_cell": 63, "HSE06_relaxations": 25}, "host_crystal": {"lattice": "relaxed in r²SCAN", "primitive_cell_Å": ["4.9208 0.0000 0.0000", "-2.4604 4.2615 0.0000", "0.0000 0.0000 5.4165"], "atoms_Å": ["Si 2.3079 0.0000 3.6110", "Si -1.1539 1.9987 1.8055", "Si 1.3064 2.2628 0.0000", "O -1.0889 3.1153 2.9720", "O 0.3069 1.7608 1.1665", "O 0.7820 3.6469 4.7775", "O 3.2424 0.6146 2.4444", "O 1.3715 1.1462 4.2499", "O 2.7673 2.5007 0.6389"], "static_permittivity_in_r2SCAN_xx_yy_zz": [4.4, 4.4, 4.6], "supercells": {"small": {"atoms": 72, "nearest_image_Å": 10.1}, "main": {"atoms": 144, "nearest_image_Å": 13, "matrix": [[-2, 1, 0], [-2, -3, 0], [2, 1, 2]], "k_point": [0.23, -0.23, -0.25]}, "large": {"atoms": 288, "nearest_image_Å": 16.9}}}, "notes_on_the_results": {"notes_with_values_in_HSE06_unless_they_name_another_method": ["Ga_Si–Cu_i(-2) has more of the host's atoms off their sites than at 0, so its further carriers may be held by the rearranged host as much as by the defect.", "Cu_i(-1) has more of the host's atoms off their sites than at +1, so its further carriers may be held by the rearranged host as much as by the defect."]}, "run_times": ["search of many r²SCAN relaxations, four at a time, in the small cell, 11 runs (72 to 73 atoms): 702 to 1,493 s each on 16 vCPUs (AMD EPYC).", "r²SCAN relaxation, in the main cell, 64 runs: 29 to 273 s each on 8 vCPUs (AMD EPYC, Intel Xeon).", "HSE06 band edges, in the primitive cell (9 atoms): 14 s on 32 vCPUs (AMD EPYC).", "r²SCAN band edges, in the primitive cell, 2 runs (9 atoms): 5 to 16 s each on 32 vCPUs (AMD EPYC).", "HSE06 relaxation, in the main cell, 26 runs: 5 to 16 s each on one H100.", "r²SCAN relaxation, in the large cell: 27 s on 32 vCPUs (AMD EPYC).", "r²SCAN relaxation, in the large cell, 3 runs: 6 to 9 s each on one H100.", "PBE0 relaxation, in the main cell, 4 runs: 5 to 8 s each on one H100.", "PBE0 band edges, in the primitive cell (9 atoms): 12 s on 32 vCPUs (AMD EPYC)."]}